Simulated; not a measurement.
{"what": "The passage of one W atom through monolayer 1H-MoS₂ with a vacancy of one Mo and all its six S neighbours.", "series": ["Metals through monolayer 1H-MoS₂ with a vacancy of one Mo and all its six S neighbours (the metal changes)", "W through openings in monolayer 1H-MoS₂ (the opening changes)"], "method": "Plane-wave PAW DFT in our DFT code, with a smooth cutoff about 450 eV, Gaussian smearing of 0.01 eV, a dipole correction and a search for lower electronic states at each minimum and top. Structures, and every value that names no other method, are from r²SCAN+rVV10 on Γ alone, at its own lattice constant. The values of HSE06+rVV10, rev-vdW-DF2, RPBE are single points at those structures, and not their own minima or saddles. HSE06's rVV10 has our DFT code's own fitted damping. RPBE has no dispersion. Each value under energies includes the change that r²SCAN+rVV10 gave on a Γ-centred 3×3 k-mesh. The periodic cell is neutral, with one guest, and the sheet free-standing, with no substrate, metal film or field. Energies are static, with no zero-point or thermal terms, and with collinear spin and no spin–orbit coupling.", "search": "The learned potential PET-MAD-S 1.6 proposed the structures: it dropped the atom on up to ten spots of each face (or of one, where they're alike) and put it at 16 random places in the sheet, all within 3.8 Å of the defect's middle, and relaxed 1 way through, of which 1 had its minima relaxed in DFT. The minima and tops given here were then relaxed in r²SCAN+rVV10, with every atom free and the cell fixed, the tops by a climbing elastic band. The atom was also dropped into the widest channel in r²SCAN+rVV10 itself. The path is the lowest over all those hops, which may be joined through copies by symmetry. Hops that looked far lower than the highest weren't climbed. No path was tried on which the atom stays behind in place of one of the sheet's, so a lower route may exist. The landings and the path were chosen on the coarser k-mesh. In choosing the deepest minimum, one more within 0.15 eV of the lowest was also compared on the finer one.", "lab_check": "The barriers are unchecked, as we found no measured one for a metal's passage through a known opening. Against related measurements, mostly on supported sheets or bulk crystals, r²SCAN+rVV10 missed two of our marks. Taking a top under the free atom's energy plus 0.3 eV as passable, it gave 4 of 5 reported outcomes (3 of them inferred with DFT's help), but not the only one that was blocked, Au at bilayer silica. For K on graphene it gave a binding 46% (0.46 eV) stronger, and a height just over 7% lower, than those on graphite, against marks of 25% and 7%. It met our marks on 6 bond lengths in graphene's holes (1.2% off on average; 4 are EXAFS fits of N-doped carbon powders) and on adatoms' sites and magnetism (5 of 6 right, but not Co's site).", "known_errors": "The search can miss a lower path or minimum. A second one, with other random starts and twice the effort, moved 5 of 58 random cases' barriers by over 0.1 eV: one down by 0.4 eV (53%), and four up by 8 to 14%. Another learned potential led DFT to a barrier over 0.1 eV lower in 2 of 27 (by 4 to 5%), and to such a deeper minimum in 1 of 28 (by 7% of its binding). Cells about twice as large moved 10 barriers by 0.05 eV on average (1.5% of their mean, but 45% of the smallest), and their binding energies by up to 7%, though the cases that depend most on the k-mesh weren't among them. In 4 cases VASP, on the same structures, differed by up to 0.02 eV in the barrier (at most 8%) and up to 0.13 eV in the binding energy (29% of that one).", "definitions": "A minimum counts if the guest has pulled none of the sheet's atoms from its place and lies within 4.6 Å of the defect's axis, or else only where no other was found. A landing is the lowest such one that an atom dropped from that side relaxed into, which can lie within the sheet, or at which the proposed paths stopped at over 2.1 Å from the middle on that side, if the way from there has the same top. A barrier is the path's top over that landing, so it leaves out the energy to get away again afterwards. The binding energy is the free atom's and the empty sheet's, less that of the deepest minimum that counts, which needn't lie on the path. A height is over the sheet's middle plane, as that lies about the atom. The solid metal is bcc W.", "empty_sheet": {"cell": "Mo26S48", "unstrained_lattice_constant_A": 3.172, "faces_are_alike": true, "widest_straight_channel_radius_to_the_nuclei_A": 3.09, "cell_moment_muB": {"r²SCAN+rVV10": 6.0, "HSE06+rVV10": 6.0, "rev-vdW-DF2": 6.0, "RPBE": 6.0}, "highest_filled_and_lowest_empty_level_from_the_upper_vacuum_eV": {"r²SCAN+rVV10": [-5.71, -5.42], "HSE06+rVV10": [-6.04, -5.33]}, "about": "This is the lowest form that was found from starts near the plain cut. One whose atoms have hopped to other sites could be lower.", "largest_move_as_the_opening_relaxed_A": 0.31}, "free_atom_moment_muB": {"r²SCAN+rVV10": 6.0, "HSE06+rVV10": 6.0, "rev-vdW-DF2": 6.0, "RPBE": 6.0}, "outcome": "A trap lies on the path, out of which the atom has to climb about 0.8 eV in r²SCAN+rVV10, more than the barrier from above. In r²SCAN+rVV10 the cell's moment is 2 μB at the upper landing and 0 at the top, so the barrier assumes that the spin changes freely on the way. In r²SCAN+rVV10 the opening holds the atom 6.0 eV more tightly than the perfect sheet does, not counting the sheet's own gain, so getting away costs more than passing. In its deepest minimum the guest has opened a bond of the sheet, and pushed one S 2.4 Å from its site. That minimum still counts, as each atom keeps at least half of its bonds.", "energies": {"barrier_from_above_eV": {"r²SCAN+rVV10": 0.44, "HSE06+rVV10": 0.5, "rev-vdW-DF2": 0.36, "RPBE": 0.4}, "top_over_the_free_atom_eV": {"r²SCAN+rVV10": -7.83, "HSE06+rVV10": -7.57, "rev-vdW-DF2": -8.58, "RPBE": -7.55}, "top_over_the_deepest_minimum_eV": {"r²SCAN+rVV10": 0.74, "HSE06+rVV10": 0.77, "rev-vdW-DF2": 0.68, "RPBE": 0.73}, "top_over_the_solid_metal_eV": {"r²SCAN+rVV10": 0.53}, "deepest_minimum_over_an_adatom_on_the_perfect_sheet_eV": {"HSE06+rVV10": -6.49, "rev-vdW-DF2": -7.12, "RPBE": -6.98}, "top_over_an_adatom_on_the_perfect_sheet_eV": {"r²SCAN+rVV10": -5.9, "HSE06+rVV10": -5.73, "rev-vdW-DF2": -6.44, "RPBE": -6.25}}, "landing_from_above": {"height_A": 0.36, "nearest_neighbours_A": {"S": [2.27], "Mo": [2.67, 2.67, 3.03, 3.04, 3.2, 3.2]}, "guest_hirshfeld_moment_muB": 0.4, "guest_bader_charge_e": 0.41, "sheet_bonds_opened": ["Mo–S from 2.51 to 3.97 Å"], "largest_move_of_a_sheet_atom_A": 1.41, "cell_moment_muB": {"r²SCAN+rVV10": 2.0, "HSE06+rVV10": 0.0, "rev-vdW-DF2": 2.0, "RPBE": 2.0}, "highest_filled_and_lowest_empty_level_from_the_upper_vacuum_eV": {"r²SCAN+rVV10": [-5.78, -5.42], "HSE06+rVV10": [-6.08, -5.35]}}, "deepest_minimum": {"height_A": -0.34, "nearest_neighbours_A": {"S": [2.3, 2.3], "Mo": [2.59, 2.83, 2.9, 3.13, 3.19]}, "guest_hirshfeld_moment_muB": 0.07, "guest_bader_charge_e": 0.68, "sheet_bonds_opened": ["Mo–S from 2.51 to 4.68 Å", "Mo–S from 2.51 to 3.84 Å"], "sheet_bonds_made": ["Mo–S from 4.69 to 2.78 Å"], "largest_move_of_a_sheet_atom_A": 2.38, "cell_moment_muB": {"r²SCAN+rVV10": 0.0, "HSE06+rVV10": 0.0, "rev-vdW-DF2": 0.0, "RPBE": 0.0}, "highest_filled_and_lowest_empty_level_from_the_upper_vacuum_eV": {"r²SCAN+rVV10": [-5.77, -5.31], "HSE06+rVV10": [-6.02, -5.22]}}, "top_of_the_path": {"height_A": -0.02, "nearest_neighbours_A": {"S": [2.21], "Mo": [2.82, 2.88, 2.9, 2.99, 2.99, 3.08]}, "guest_hirshfeld_moment_muB": 0.0, "guest_bader_charge_e": 0.4, "sheet_bonds_opened": ["Mo–S from 2.51 to 4.76 Å", "Mo–S from 2.41 to 3.18 Å"], "largest_move_of_a_sheet_atom_A": 2.34, "cell_moment_muB": {"r²SCAN+rVV10": 0.0, "HSE06+rVV10": 0.0, "rev-vdW-DF2": 0.0, "RPBE": 0.0}, "highest_filled_and_lowest_empty_level_from_the_upper_vacuum_eV": {"r²SCAN+rVV10": [-5.79, -5.38], "HSE06+rVV10": [-6.02, -5.3]}, "energy_of_bending_the_sheet_alone_eV": 1.66}, "lower_minimum_with_an_atom_of_the_sheet_out_of_its_place": {"under_the_deepest_that_counts_eV": 0.07, "height_A": 0.19, "from_the_axis_A": 0.18, "nearest_neighbours_A": {"S": [2.31, 2.32], "Mo": [2.69, 2.87, 2.92, 3.05, 3.08, 3.33]}, "sheet_bonds_opened": ["Mo–S from 2.51 to 3.99 Å", "Mo–S from 2.51 to 4.92 Å", "Mo–S from 2.42 to 3.45 Å"], "sheet_bonds_made": ["Mo–S from 4.68 to 2.44 Å"]}, "path": {"about": "From above to below, in r²SCAN+rVV10, without the finer mesh. Energies count from the landing from above, and the images' include the smearing's entropy.", "steps": [{"minimum_eV": 0.0, "height_A": 0.36, "nearest_neighbours_A": {"S": [2.27], "Mo": [2.67, 2.67, 3.03, 3.04, 3.2, 3.2]}}, {"hop": "climbed", "top_eV": 0.46, "images_height_A": [0.36, -0.02, -0.17, -0.26, -0.48, -0.34], "images_eV": [0.0, 0.46, 0.18, -0.11, -0.23, -0.17], "images_cell_moment_muB": [2.0, 0.0, 0.0, 0.0, 0.0, 0.0], "its_dips_relaxed": [{"minimum_eV": -0.3, "height_A": -0.34, "nearest_neighbours_A": {"S": [2.3, 2.3], "Mo": [2.59, 2.83, 2.9, 3.13, 3.19]}}]}, {"minimum_eV": -0.17, "height_A": -0.34, "nearest_neighbours_A": {"S": [2.28, 2.34], "Mo": [2.5, 2.51, 3.21, 3.27]}}, {"hop": "climbed", "top_eV": 0.19, "images_height_A": [-0.34, -0.12, 0.31, 0.48, 0.42], "images_eV": [-0.17, 0.19, -0.31, -0.2, -0.24], "images_cell_moment_muB": [0.0, 0.0, 0.0, 0.0, 0.0], "its_dips_relaxed": [{"minimum_eV": -0.37, "height_A": 0.19, "nearest_neighbours_A": {"S": [2.31, 2.32], "Mo": [2.69, 2.87, 2.92, 3.05, 3.08, 3.33]}}]}, {"minimum_eV": -0.24, "height_A": 0.42, "nearest_neighbours_A": {"S": [2.34, 2.39], "Mo": [2.5, 2.58, 3.11, 3.13]}}, {"hop": "climbed", "top_eV": 0.46, "images_height_A": [0.42, 0.4, 0.21, -0.04, 0.02, -0.36], "images_eV": [-0.24, -0.03, 0.27, -0.08, 0.46, 0.0], "images_cell_moment_muB": [0.0, 0.0, 0.0, 0.0, 0.0, 2.0], "its_dips_relaxed": [{"minimum_eV": -0.08, "height_A": -0.04, "nearest_neighbours_A": {"S": [2.27], "Mo": [2.79, 2.8, 2.94, 2.94, 3.17, 3.27]}}]}, {"minimum_eV": 0.0, "height_A": -0.36, "nearest_neighbours_A": {"S": [2.27], "Mo": [2.67, 2.67, 3.03, 3.04, 3.2, 3.2]}}], "crosses_this_far_from_the_axis_A": 0.1, "higher_paths_tops_eV": [0.62]}, "structures": {"about": "Cartesian positions in Å, from r²SCAN+rVV10, of the guest and of 24 of the sheet's atoms about its way.", "cell": [[14.276, 8.242, 0.0], [-14.276, 8.242, 0.0], [0.0, 0.0, 17.0]], "empty": ["Mo 3.09 -0.19 0.00", "S 4.68 -0.92 1.57", "S 4.68 -0.92 -1.57", "S -2.93 1.67 1.52", "S -2.93 1.67 -1.52", "Mo -1.41 2.75 0.00", "S -1.55 4.52 1.56", "S -1.55 4.52 -1.56", "Mo 1.41 2.75 0.00", "S 2.93 1.67 1.52", "S 2.93 1.67 -1.52", "S 1.55 4.52 1.56", "S 1.55 4.52 -1.56", "Mo -1.73 -2.60 0.00", "S 0.00 -3.36 1.51", "S 0.00 -3.36 -1.51", "Mo 1.73 -2.60 0.00", "S 3.16 -3.60 1.57", "S 3.16 -3.60 -1.57", "S -3.16 -3.60 1.57", "S -3.16 -3.60 -1.57", "S -4.68 -0.92 1.57", "S -4.68 -0.92 -1.56", "Mo -3.09 -0.19 0.00"], "landing_from_above": ["W -0.25 0.15 0.42", "Mo 2.91 -0.05 -0.02", "S 4.57 -0.86 1.53", "S 4.58 -0.86 -1.54", "S -1.74 1.01 1.91", "S -2.93 1.69 -1.42", "Mo -1.30 2.58 0.04", "S -1.56 4.40 1.55", "S -1.53 4.43 -1.55", "Mo 1.40 2.65 -0.05", "S 2.91 1.72 1.54", "S 2.97 1.74 -1.57", "S 1.54 4.45 1.52", "S 1.53 4.49 -1.57", "Mo -1.59 -2.54 -0.05", "S -0.04 -3.38 1.54", "S -0.02 -3.44 -1.58", "Mo 1.50 -2.50 -0.02", "S 3.02 -3.53 1.53", "S 3.04 -3.54 -1.54", "S -3.09 -3.56 1.52", "S -3.12 -3.57 -1.57", "S -4.59 -0.85 1.55", "S -4.60 -0.89 -1.55", "Mo -2.88 -0.17 0.04"], "deepest_minimum": ["W 0.24 -0.26 -0.44", "Mo 3.02 -0.05 0.01", "S 4.65 -0.89 1.57", "S 4.65 -0.86 -1.54", "S -1.18 0.06 1.34", "S -3.04 1.71 -1.55", "Mo -1.33 2.50 -0.11", "S -1.59 4.21 1.49", "S -1.52 4.37 -1.57", "Mo 1.44 2.60 0.00", "S 2.99 1.74 1.57", "S 2.99 1.72 -1.56", "S 1.52 4.43 1.56", "S 1.54 4.43 -1.53", "Mo -1.75 -2.31 0.01", "S -0.04 -3.36 1.35", "S -0.10 -2.09 -1.80", "Mo 1.65 -2.40 -0.04", "S 3.08 -3.51 1.56", "S 3.04 -3.53 -1.57", "S -3.12 -3.50 1.62", "S -3.10 -3.51 -1.49", "S -4.75 -0.77 1.59", "S -4.70 -0.93 -1.57", "Mo -3.21 0.02 0.02"], "top_of_the_path": ["W -0.06 -0.04 0.02", "Mo 2.84 -0.04 0.00", "S 4.53 -0.87 1.53", "S 4.53 -0.86 -1.54", "S -0.66 1.15 1.79", "S -2.96 1.66 -1.43", "Mo -1.37 2.64 -0.07", "S -1.64 4.38 1.52", "S -1.52 4.48 -1.59", "Mo 1.40 2.67 0.04", "S 2.96 1.74 1.56", "S 2.93 1.75 -1.54", "S 1.52 4.50 1.59", "S 1.53 4.48 -1.51", "Mo -1.63 -2.58 -0.05", "S -0.06 -3.43 1.52", "S -0.06 -3.47 -1.59", "Mo 1.44 -2.50 -0.03", "S 3.00 -3.52 1.51", "S 3.01 -3.54 -1.56", "S -3.11 -3.59 1.55", "S -3.15 -3.60 -1.57", "S -4.52 -0.81 1.55", "S -4.55 -0.92 -1.55", "Mo -2.88 -0.23 -0.02"]}, "run_times": ["relaxation with r²SCAN+rVV10 in our DFT code (3 atoms): 6 s on 8 vCPUs (AMD EPYC).", "starting structures, relaxed by the learned potential PET-MAD-S 1.6 (74 atoms): 49 s on 4 vCPUs (AMD EPYC).", "r²SCAN+rVV10 relaxations in our DFT code, with searches for lower electronic states, 29 runs (74 to 75 atoms): 299 to 1,547 s each on 16 vCPUs (AMD EPYC, Intel Xeon).", "a search for resting places and paths, by the learned potential PET-MAD-S 1.6 (75 atoms): 602 s on 8 vCPUs (AMD EPYC).", "r²SCAN+rVV10 climbing elastic band in our DFT code, with a search for lower electronic states at its top, 4 runs (75 atoms): 1,162 to 2,646 s each on 16 vCPUs (AMD EPYC).", "single points in our DFT code, with searches for lower electronic states, by r²SCAN+rVV10, rev-vdW-DF2, RPBE, 6 runs (1 to 75 atoms): 36 to 2,237 s each on 16 vCPUs (AMD EPYC, Intel Xeon).", "HSE06+rVV10 single point in our DFT code, started from r²SCAN+rVV10's, with searches for lower electronic states, 5 runs (1 to 75 atoms): 16 to 161 s each on one H200.", "single points in our DFT code, with searches for lower electronic states, by r²SCAN+rVV10 (74 atoms): 662 s on 16 vCPUs (AMD EPYC).", "r²SCAN+rVV10 relaxation of the solid metal in our DFT code (1 atoms): 9 s on 8 vCPUs (AMD EPYC)."]}